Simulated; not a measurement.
{"property": "core-level binding energies and their shifts (XPS)", "surface": "bare C54-TiSi₂(001)", "species": "Cl (chlorine atom), adsorbed whole. It is bonded to 2 Ti of the surface. Within the slab 3 Si–Ti and 1 Si–Si bonds opened and 2 Si–Ti and 2 Si–Si bonds formed.", "structure_from": "r²SCAN+rVV10 in our DFT code relaxed it, after a search with a learned potential. It's the lowest structure found in which the adsorbate stays whole, and its reactions, which may lead lower, weren't searched for. In that functional it lies at -4.22 eV from the clean slab and the free adsorbate.", "series": ["Core levels after adsorption of single atoms on bare C54-TiSi₂(001), changing the element", "Core levels after adsorption of Cl on bare silicides and aluminides, changing the compound"], "slab": "The slab was cut from the bulk crystal, with 4 atomic layers. The lowest 2 are held at the bulk's places. Here its cell has 32 Ti, 64 Si and Cl in all, on 1.57 nm², which makes 0.64 of the added species per nm². This four-layer slab takes a slight (2×1) distortion, which is calculated and not a measured one. The clean face is metastable, as a rearranged form of a slab of 96 atoms lies about 1.1 eV lower in r²SCAN+rVV10.", "definition": "A binding energy is the energy that takes one electron out of that atom's core shell, with the other electrons relaxed and the nuclei held, as in the main line of an X-ray photoelectron spectrum (XPS). It counts from the Fermi level. For a shift from a gas, the clean face's work function is added. A shift is this line less the other, so that a positive one is a higher binding energy. Its initial-state part is the change in the depth of the shell's Kohn–Sham level without a hole, and its final-state part is the rest, which is negative where the hole is better screened. Satellites, multiplets and vibrations are left out.", "method": "Plane-wave PAW DFT in VASP 6.6.1, in r²SCAN, RPBE and PBEsol, all on that one structure, with a cutoff of 450 eV, real-space projectors, Gaussian smearing of 0.15 eV, a Γ-centred 3×3 mesh, and the Coulomb kernel cut off across the vacuum. The PAW files are Ti_sv, Si_GW and Cl_GW. Each energy is the difference of two self-consistent total energies, with and without the hole (ΔSCF). The hole is spherical and has no spin, and the rest of the core is frozen. The runs have no spin. The electron goes to the Fermi level. Our own classical correction, for a charge and its mirror image with the calculated dipole, takes out the repulsion of the hole's periodic images. Charges are Bader's, from critic2, and count the hole's own. They're only a rough guide to a shift, since a hole makes its atom's basin swell, and the border between two atoms of one element moves easily. So a species' gain of Bader electrons overstates what the hole draws from the slab, most of all where its atom is bonded to the surface. A bond here is a distance within about 0.4 Å of the sum of two covalent radii.", "scale": "The calculation gives only differences, so each functional is made to match one measured line of each element, which no shift depends on: Cl 2p3/2 at 207.39 eV in HCl gas (as given by Beach, 1985); Ti 2p3/2 at 453.8 eV from the Fermi level in titanium (as given by the X-Ray Data Booklet); Si 2p3/2 at 107.1 eV in SiH4 gas (our estimate from the 107.3 eV that Ozaki et al., 2016 give for Si 2p, which we take for the doublet's centre).", "known_errors": "Our lab check was on faces of metals, clean and with atoms or small molecules. r²SCAN missed 19 measured shifts of the substrate's own top atoms by 0.07 eV on average, or 20% of their mean size (RPBE by 0.06 eV and PBEsol by 0.06 eV), and by 0.1 at most, and had the right sign in 15 of the 15 of 0.2 eV or more. It missed 34 binding energies by 0.20 eV on average, or 0.05% (RPBE by 0.26 eV and PBEsol by 0.27 eV), and by 0.7 at most. In a change of those from one species or surface to another it missed by 0.29 eV, or 23% of the changes' mean size. That met our own marks. It had no case like this one, with such a species on this sort of substrate, so these values' errors may be larger. The scale of Ti is set in a metallic crystal, and carries over to other materials less well. On such scales r²SCAN's binding energies of gases were off from measurements by -0.1 to +0.1 eV for Sn, -1.2 to -0.3 eV for Ti, -1.1 to -0.3 eV for Cr, +0.3 to +0.4 eV for Fe and +0.2 to +0.9 eV for Co (at most 0.3%), and no other element was tested. A distance between such a line and another element's has that error too, and shifts between like compounds should be surer. On the molecules by which we chose the PAW files, r²SCAN's shifts differed on average from those of all-electron PySCF, whose whole core relaxes, by 0.09 eV for Cl (3%; 7 molecules; 0.03 eV in the final-state part alone), 0.09 eV for Ti (3%; 3 molecules; 0.10 eV in the final-state part alone) and 0.18 eV for Si (7%; 6 molecules; 0.11 eV in the final-state part alone). In tests on Al, Cu or Ru, a line moved by 0.02 eV on average and 0.07 at most with the holes twice as far apart, at the same coverage (6 holes, in PBEsol); by 0.01 eV on average and 0.02 at most with a finer k-mesh (6 holes, in PBEsol); by 0.04 eV on average and 0.14 at most with a cutoff of 600 eV and exact projectors (6 holes, in r²SCAN). At the top of a tall species the holes' distance moved one by 0.11 eV. No thicker slab of a metal was tested. No shift of a surface species from a free molecule was checked against measurements, and such a one also has the error of the face's vacuum level. The lines are for this coverage, and include the field of the species in the other cells. In three PBEsol tests outside metals, a quarter of the coverage moved a line by 0.14 to 0.37 eV, or 14 to 27% of the species' change to the vacuum level. A line also depends on its structure: bonds 0.02 Å shorter moved one molecule's Hf 4f by 0.22 eV.", "doubts_on_the_structure": ["Its slab is in a rearranged form, 0.4 eV below that of the clean face whose lines are given here, and its energy counts from that lower one."], "substrate": {"about": "Its own lines are of a hole in a supercell of 108 atoms of the bulk crystal, at the slab's calculated lattice. The scales' crystals have lattices of their own, so even a pure metal's line can differ a little from the one that sets its scale.", "binding_energy_eV": {"Ti 2p3/2": {"r²SCAN": 453.35, "RPBE": 453.39, "PBEsol": 453.36}, "Si 2p3/2": {"r²SCAN": 98.97, "RPBE": 99.08, "PBEsol": 99.16}}, "clean_face's_work_function_eV": {"r²SCAN": 3.76, "RPBE": 3.66, "PBEsol": 3.84}, "work_function_with_the_species_in_r²SCAN_eV": 4.52}, "lines": [{"line": "Cl 2p3/2", "atom": "Cl1", "which_is": "Cl, bonded to 2 Ti of the surface", "atoms_like_it_with_itself": 1, "bond_lengths_ang": {"surface Ti": [2.47, 2.54]}, "height_over_the_clean_face's_outermost_heavy_atom_ang": 1.9, "binding_energy_eV": {"r²SCAN": 198.74, "RPBE": 198.75, "PBEsol": 198.8}, "shifts": [{"from": "free HCl's Cl bonded to H", "eV": {"r²SCAN": -4.89, "RPBE": -4.97, "PBEsol": -4.75}, "initial-state_part_in_r²SCAN_eV": -0.86, "final-state_part_in_r²SCAN_eV": -4.03}], "in_r²SCAN": {"bader_charge_without_and_with_the_hole_e": [-0.7, -0.07], "species'_gain_of_bader_electrons_with_the_hole": 0.37, "correction_for_the_hole's_images_already_included_eV": -0.01}}, {"line": "Ti 2p3/2", "atom": "Ti2", "which_is": "surface Ti bonded to 7 Si, and to Cl of the species", "atoms_like_it_with_itself": 1, "bond_lengths_ang": {"Si": "2.56 to 2.89", "species Cl": [2.54]}, "height_over_the_clean_face's_outermost_heavy_atom_ang": 0.0, "binding_energy_eV": {"r²SCAN": 453.96, "RPBE": 453.95, "PBEsol": 453.92}, "shifts": [{"from": "the substrate's own line", "eV": {"r²SCAN": 0.6, "RPBE": 0.56, "PBEsol": 0.56}, "initial-state_part_in_r²SCAN_eV": 0.89, "final-state_part_in_r²SCAN_eV": -0.29}], "in_r²SCAN": {"bader_charge_without_and_with_the_hole_e": [1.26, 0.87], "correction_for_the_hole's_images_already_included_eV": 0.0}}, {"line": "Ti 2p3/2", "atom": "Ti3", "which_is": "surface Ti bonded to 5 Si, and to Cl of the species", "atoms_like_it_with_itself": 1, "bond_lengths_ang": {"Si": [2.58, 2.65, 2.71, 2.72, 2.78], "species Cl": [2.47]}, "height_over_the_clean_face's_outermost_heavy_atom_ang": 0.1, "binding_energy_eV": {"r²SCAN": 454.14, "RPBE": 454.12, "PBEsol": 454.09}, "shifts": [{"from": "the substrate's own line", "eV": {"r²SCAN": 0.79, "RPBE": 0.72, "PBEsol": 0.73}, "initial-state_part_in_r²SCAN_eV": 1.13, "final-state_part_in_r²SCAN_eV": -0.34}], "in_r²SCAN": {"bader_charge_without_and_with_the_hole_e": [1.28, 0.86], "correction_for_the_hole's_images_already_included_eV": 0.0}}], "agreement_of_the_functionals": {"shifts_whose_sign_they_agree_on": 3, "shifts_whose_sign_they_disagree_on": 0, "their_mean_span": "0.11 eV, or 5% of the shifts' mean size"}, "clean_face's_top_atoms'_binding_energies_in_r²SCAN_eV": ["Ti bonded to 8 Si, 0.1 Å deep: 453.74", "Ti bonded to 10 Si, 2.2 Å deep: 453.35", "Ti bonded to 10 Si, 2.1 Å deep: 453.68"], "structure": {"about": "In Å, with z along the outward normal. The atoms with lines are numbered, and the rest of the species and the slab's nearest atoms follow.", "cell_ang": [[12.547, 0.0, 0.0], [-1.763, 12.492, 0.0], [0.0, 0.0, 19.0]], "atoms": ["Cl1 0.00 0.00 0.00", "Ti2 1.37 0.93 -1.94", "Ti3 -0.74 -1.46 -1.85", "Si 1.95 -1.56 -2.14", "Si 0.26 -2.34 -4.06", "Si 1.09 2.34 -4.09", "Si 2.08 -0.27 -4.13", "Si 3.12 2.91 -1.94", "Si -1.47 -3.88 -1.05", "Si 4.01 0.34 -2.03", "Si -3.19 -2.63 -2.02", "Si 0.58 3.55 -1.96", "Si -2.37 -1.67 -4.09", "Ti -0.60 0.24 -4.14", "Si -1.44 1.57 -2.18", "Ti 0.94 -3.84 -2.00", "Ti 3.83 1.81 -4.14"]}, "run_times": ["the ground state of a slab in VASP, in PBEsol and then RPBE and then r²SCAN (97 atoms): 2,911 s on 16 vCPUs (AMD EPYC).", "a core hole of a slab in VASP, in PBEsol and then RPBE and then r²SCAN, 3 runs (97 atoms): 2,515 to 3,350 s each on 16 vCPUs (AMD EPYC)."]}